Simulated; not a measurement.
{"formula": "Y3RuO7", "space_group": "Amm2", "property": "refractive index and optical absorption", "method": {"name": "r²SCAN by independent particles, moved to HSE06's gap, without excitons, local fields, phonons or spin–orbit coupling", "program": "dft", "known_error": "We have no test on magnets, and in our tests on 54 other crystals with direct gaps over 1.2 eV, it missed the refractive index measured below the gap by 3% on average."}, "notes": ["In a magnet one shift for all transitions is crude, and those within an ion's own shell, which colour many such crystals, are missing.", "The onsets share the error of HSE06's gap. In our one test on a magnet of a 4d or 5d metal HSE06's gap was about 2 eV wider than the measured one, and in 44 magnetic insulators of 3d metals it missed by 0.7 eV on average.", "Coordinates of k are in the reciprocal axes of the conventional cell.", "The remaining notes are on the crystal's structure and ground state.", "r²SCAN can choose the wrong magnetic order, or give one to a crystal that really has none."], "caution": "The crystal's structure or ground state is in some doubt; see the notes after the results.", "values": {"refractive_index_at_long_wavelengths": 2.26, "electronic_permittivity": 5.1, "refractive_index_at_589_nm": 2.41, "refractive_index_at_589_nm_by_polarisation": {"along a": 2.44, "along b": 2.41, "along c": 2.39}, "birefringence_at_long_wavelengths": 0.012, "birefringence_at_589_nm": 0.041, "abbe_number": null, "onset_of_direct_absorption_at_1_per_μm_eV": 2.54, "onset_above_band_gap_eV": 0.25, "onset_of_direct_absorption_at_10_per_μm_eV": 3.01, "direct_absorption_at_589_nm_per_μm": 0, "efficiency_of_an_ideal_solar_cell_0.5_μm_thick_by_direct_absorption_percent": 10.2}, "structure": {"cell": {"a": 7.319, "b": 10.437, "c": 7.344}, "sites": [["Y", "4c", 0.2477, 0, 0], ["Y", "4d", 0, 0.2228, 0.3244], ["Y", "4e", 0.5, 0.2297, 0.7377], ["Ru", "4c", 0.2514, 0, 0.5339], ["O", "2a", 0, 0, 0.4536], ["O", "2b", 0.5, 0, 0.6233], ["O", "4d", 0, 0.1344, 0.0525], ["O", "4e", 0.5, 0.1326, 0.0079], ["O", "8f", 0.2139, 0.1274, 0.7287], ["O", "8f", 0.289, 0.1305, 0.3552]], "relaxed_in": "r²SCAN", "starting_structure": "a guess, made by putting other elements into another crystal's structure, and relaxing or resizing it with learned potentials"}, "ground_state": {"method": "r²SCAN", "program": "dft", "energy_above_hull_meV_per_atom": 0, "magnetic_order": "antiferromagnetic"}, "notes_on_the_results": {"notes": ["Every transition is moved up by 1.24 eV, which makes the least direct gap 2.50 eV, as in HSE06. The band gap in HSE06 is 2.29 eV, and without phonons nothing is absorbed between the two.", "The transition across r²SCAN's least direct gap, at the zone-boundary point k = (0, 0.5, 0.5), is forbidden or nearly so: its Kane energy 2|p|²/m is under 0.01 eV. No transition at that point up to 3.0 eV higher has a mean Kane energy of 1 eV.", "The polarisations' onsets lie close together: their spread, from where one reaches 1 per μm to where all do, is 0.04 eV.", "Up to 9 eV, the mean ε₂, smoothed, has peaks of 2.7 at 3.1 eV and 4.7 at 4.1 eV.", "The mean index rises by 0.2283 from 656 to 486 nm, for an Abbe number of 6.2, which doesn't count, since the crystal absorbs at or near those wavelengths.", "Sunlight (AM1.5G) offers 9.1 mA/cm² above the band gap of 2.29 eV, of which a film 500 nm thick on a mirror, with no reflection at its front, absorbs 5.6 by direct transitions. With only the radiative loss of a perfect absorber with that gap, a film's efficiency would be 10.2%.", "The remaining notes are on the crystal's structure and ground state.", "The crystal's relaxation began in space group Cmcm with 22 atoms in the primitive cell, and didn't keep that symmetry.", "The pattern of the opposed spins is in doubt, since the order that was lowest in rougher runs seems to lack a change of structure by which the ground state gained.", "Without a U, the gap in r²SCAN of a compound with moments on an open d shell can be several times too narrow.", "The ground state leaves out spin–orbit coupling, which is strong on Ru, and can change or remove the moments, and with them the order and any gap."]}, "run_times": {"this_property": ["HSE06 single point with band energies (22 atoms, 36 k-points, bands at 7 k-points, spin-polarised): 2.2 min on 16 vCPUs (AMD EPYC).", "r²SCAN single point with independent-particle optics, 2 runs (22 atoms, 144 k-points, spin-polarised): 99 s (1 k-point for the optics, 68 empty bands) and 69 min (103 empty bands) on 16 vCPUs (AMD EPYC).", "Together these used 20 vCPU-hours."]}}